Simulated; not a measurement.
{"formula": "Rb3KBr4", "space_group": "Cmmm", "property": "relaxed structure and formation energy", "method": {"name": "r²SCAN+rVV10", "program": "dft"}, "notes": ["A learned potential took the relaxation's first steps, and DFT finished it. No distortion of lower symmetry was looked for, except any that an order of spins or orbitals brings, so the crystal may be unstable against one.", "The hull is built from a list of measured and predicted phases of these elements, in the same method. Most of those were relaxed by a learned potential and then loosely by DFT, which in a few left the potential's cell as it was.", "A label such as Rb1 counts that element's sites, in the structure's order.", "The formation energy is relative to bcc Rb, bcc K and solid Br₂.", "Our list of phases has no other structure of this formula, so none was compared.", "The gap of a halide in r²SCAN+rVV10 is typically 25 to 35% too narrow, by our tests."], "values": {"formation_energy_eV_per_atom": -1.978, "energy_above_hull_meV_per_atom": 6, "cohesive_energy_eV_per_atom": 3.15, "band_gap_eV": 4.89, "gap_is_direct": true, "least_direct_gap_eV": 4.89, "density_g_per_cm3": 3.29, "volume_Å3_per_atom": 38.85, "magnetic_order": "none", "dimensions_of_bonding": 3, "is_polar": false, "nearest_neighbours_Å": {"K–Br": 3.33, "Rb–Br": 3.39}, "neighbours": {"Rb1": "6 Br (4 at 3.44 and 2 at 3.45 Å) [RbBr₆ octahedron]", "Rb2": "6 Br at 3.39 Å [RbBr₆ octahedron]", "K": "6 Br at 3.33 Å [KBr₆ octahedron]", "Br1": "2 K at 3.33 Å and 4 Rb (2 at 3.39 and 2 at 3.44 Å)", "Br2": "1 K at 3.33 Å and 5 Rb (4 at 3.39 and 1 at 3.45 Å)"}, "lowest_mixture_of_other_formulas": [{"formula": "RbBr", "space_group": "Pm-3m", "share_of_atoms": 0.75, "formation_energy_eV_per_atom": -1.985, "structure_is_from": "the Materials Project"}, {"formula": "KBr", "space_group": "Fm-3m", "share_of_atoms": 0.25, "formation_energy_eV_per_atom": -1.979, "structure_is_from": "the Materials Project"}], "energy_above_that_mixture_meV_per_atom": 6}, "structure": {"cell": {"a": 9.585, "b": 13.547, "c": 4.787}, "sites": [["Rb", "2a", 0, 0, 0], ["Rb", "4f", 0.25, 0.25, 0.5], ["K", "2b", 0.5, 0, 0], ["Br", "4h", 0.2584, 0, 0.5], ["Br", "4i", 0, 0.2544, 0]], "relaxed_in": "r²SCAN+rVV10", "before_relaxation": {"source": "a calculated one from the Alexandria database", "space_group": "Cmmm", "cell": {"a": 9.804, "b": 13.858, "c": 4.899}, "sites": [["Rb", "2a", 0, 0, 0], ["Rb", "4f", 0.25, 0.25, 0.5], ["K", "2b", 0.5, 0, 0], ["Br", "4h", 0.2574, 0, 0.5], ["Br", "4i", 0, 0.2543, 0]]}}, "notes_on_the_results": {"notes": ["The RbBr in the mixture lies 3 meV per atom below its usual form, which is in space group Fm-3m (COD 9009737).", "The relaxed crystal is itself among the listed phases, one from Alexandria.", "No moments survive from a start with parallel spins.", "The band gap is direct, at Γ."], "on_the_method": {"known_error": "On compounds with a large volume per atom in our tests, it missed measured formation enthalpies by 0.06 eV per atom and volumes by 1.7% on average. Its competing phases and elements may have used any of our builds. Put on one zero, their energies agreed within 0.13 meV per atom in nine of ten, but about one magnetic run in fifty ended in another state."}}, "run_times": {"relaxation_and_ground_state": ["The learned potential PET-MAD, first guess at the structure, which DFT may not use (8 atoms): 12 s on 4 vCPUs (Intel Xeon).", "r²SCAN+rVV10 single point (8 atoms, 32 k-points, spin-polarised): 9 s on 4 vCPUs (AMD EPYC).", "r²SCAN+rVV10 relaxation (8 atoms, 32 k-points, 5 steps): 12 s on 4 vCPUs (AMD EPYC).", "r²SCAN+rVV10 relaxation (8 atoms, 120 k-points, 2 steps): 6 s on 16 vCPUs (AMD EPYC).", "r²SCAN+rVV10 single point with band energies (8 atoms, 32 k-points, bands at 64 k-points): 7 s on 16 vCPUs (AMD EPYC).", "r²SCAN+rVV10 single point with band energies (8 atoms, 32 k-points, bands at 4 k-points): 8 s on 4 vCPUs (AMD EPYC).", "Together these used 6.2 vCPU-minutes."]}}